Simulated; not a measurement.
{"formula": "Pd6In2Sb", "space_group": "P-62m", "property": "plasma frequency and Fermi velocity", "method": {"name": "r²SCAN", "program": "The DFT code and BoltzTraP2 26.3.1", "known_error": "In our tests on 28 metals, its plasma frequencies missed the measured ones by 13% in the median and were mostly too high, most of all in the magnets Fe and FeSn, at 1.7 and 2.6 times the measured."}, "notes": ["BoltzTraP2 interpolated the bands from 132 irreducible k-points. The sums over the Fermi surface are at 300 K, without spin–orbit coupling. The plasma frequency is Drude's, unscreened. All electrons are taken to have one mean free path λ, which isn't calculated. Correlations that make electrons heavier are left out."], "structure": {"cell": {"a": 7.399, "c": 3.237}, "sites": [["Pd", "3f", 0.2842, 0, 0], ["Pd", "3g", 0.6227, 0, 0.5], ["In", "2c", "1/3", "2/3", 0], ["Sb", "1b", 0, 0, 0.5]], "relaxed_in": "r²SCAN", "starting_structure": "a calculated one from the Alexandria database"}, "values": {"plasma_frequency_eV": 4.88, "rms_fermi_velocity_1e5_m_per_s": 6.75, "resistivity_times_mean_free_path_1e-16_ohm_m2": 15.1, "lowest_plasma_frequency_eV": 4.75, "highest_plasma_frequency_eV": 5.12, "resistivity_times_mean_free_path_along_best_axis_1e-16_ohm_m2": 12.6, "resistivity_times_mean_free_path_along_worst_axis_1e-16_ohm_m2": 16.8}, "ground_state": {"method": "r²SCAN", "program": "dft", "energy_above_hull_meV_per_atom": 42, "magnetic_order": "none"}, "notes_on_the_results": {"notes": ["The plasma frequency is 4.75 eV in the ab plane and 5.12 along c, with a root mean square of 4.88. On their own k-mesh, these sums have 0.34 states per eV and atom at the Fermi level.", "The resistivity times λ is 16.8 × 10⁻¹⁶ Ω m² in the ab plane and 12.6 along c, with a harmonic mean of 15.1."]}, "run_times": {"this_property": ["r²SCAN single point with band energies, 2 runs (9 atoms, 324 k-points): 30 s (bands at 64 k-points) and 44 s (bands at 132 k-points) on 4 vCPUs (AMD EPYC).", "r²SCAN single point with band energies (9 atoms, 324 k-points, bands at 320 k-points): 23 s on 16 vCPUs (AMD EPYC).", "BoltzTraP2, band interpolation and Boltzmann transport, 2 runs (9 atoms, 6 bands): 6 s (64 irreducible k-points) and 8 s (132 irreducible k-points) on 4 vCPUs (AMD EPYC).", "Together these used 12 vCPU-minutes."]}}